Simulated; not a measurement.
{"formula": "Ta3N5", "space_group": "Cmcm", "property": "relaxed structure and ground state", "method": {"name": "BEEF-vdW", "program": "VASP 6.6.1", "in_general": "The crystal is relaxed with density functional theory in VASP, a plane-wave PAW code, using BEEF-vdW, a nonlocal van der Waals functional that was trained on molecules, solids and surfaces, with spin. DFT starts from a learned potential's guess (PET-MAD or PET-OMat) where that lies near the starting structure, and from the starting structure too where the guess goes far. A few collinear magnetic orders are tried wherever a moment survives, and the relaxation keeps the starting symmetry unless such an order lowers it. All this is at 0 K, for perfectly ordered crystals, without zero-point energy, spin–orbit coupling or a Hubbard U. VASP gives the energies, forces and stresses, and our own optimiser moves the atoms and the cell, with the stress corrected for the finite cutoff."}, "values": {"volume_Å3_per_atom": 13.03, "density_g_per_cm3": 9.76, "formation_energy_eV_per_atom": -0.984, "band_gap_eV": 1.34, "least_direct_gap_eV": 1.56, "magnetic_order": "none"}, "structure": {"cell": {"a": 3.897, "b": 10.323, "c": 10.362}, "sites": [["Ta", "4c", 0, 0.1974, 0.25], ["Ta", "8f", 0, 0.1329, 0.5598], ["N", "4c", 0, 0.7628, 0.25], ["N", "8f", 0, 0.047, 0.1189], ["N", "8f", 0, 0.3086, 0.0742]], "relaxed_in": "BEEF-vdW", "starting_structure": "a measured one from the Crystallography Open Database", "before_relaxation": {"space_group": "Cmcm", "cell": {"a": 3.886, "b": 10.212, "c": 10.262}, "sites": [["Ta", "4c", 0, 0.1971, 0.25], ["Ta", "8f", 0, 0.1346, 0.5591], ["N", "4c", 0, 0.7632, 0.25], ["N", "8f", 0, 0.047, 0.1195], ["N", "8f", 0, 0.3086, 0.0738]]}}, "measured": ["Measured at 16 K: a = 3.886 Å, b = 10.212 Å and c = 10.262 Å (Acta Crystallographica C 47, 2291, 1991; COD 1005006). The relaxed volume is 2.4% larger. In the measured cell, the relaxed fractional coordinates put every atom within 0.02 Å of its measured place."], "notes_on_the_results": {"notes": ["Relaxed Ta₃N₅: space group Cmcm, 16 atoms in the primitive cell, 13.03 Å³ per atom, 9.76 g/cm³", "Neighbours: Ta1 has 6 N (4 at 2.06 and 2 at 2.15 Å) and 6 Ta at 3.28 Å. Ta2 has 6 N at 1.96 to 2.29 Å and 6 Ta (1 at 3.01, 3 at 3.28 and 2 at 3.34 Å). N1 has 4 Ta (2 at 2.06 and 2 at 2.25 Å). N2 has 3 Ta (1 at 1.96, 1 at 2.05 and 1 at 2.06 Å). N3 has 4 Ta (2 at 2.05, 1 at 2.15 and 1 at 2.29 Å).", "Formation energy: −0.984 eV per atom, from bcc Ta (space group Im-3m) and N₂ molecules.", "Magnetism: no moments survive from a start with parallel spins.", "Band gap (BEEF-vdW): 1.34 eV, indirect, from a point near k = (0.29, 0, 0) to the zone-boundary point k = (0, 1, 0). The least direct gap is 1.56 eV, at a point near k = (0, 0.5, 0). Here k is in the reciprocal axes of the conventional cell."]}, "run_times": {"this_calculation": ["VASP, BEEF-vdW single point, 2 runs (16 atoms): 43 s (96 k-points) and 87 s (24 k-points, spin-polarised, light settings) on 32 vCPUs (AMD EPYC).", "The learned potential PET-OMat, finite-difference Hessian to precondition DFT's relaxation (16 atoms): 5 s on 4 vCPUs (AMD EPYC).", "VASP, BEEF-vdW relaxation (16 atoms, 24 k-points, 5 steps): 3.2 min on 32 vCPUs (AMD EPYC).", "VASP, BEEF-vdW single point with band energies (16 atoms, 48 k-points, bands at 110 k-points): 85 s on 32 vCPUs (AMD EPYC).", "Together these used 3.6 vCPU-hours."]}}